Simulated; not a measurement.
{"formula": "TlCu2SnF8", "space_group": "P-1", "property": "orbital make-up of the electronic states", "method": {"name": "r²SCAN+U (U = 3 eV on Cu), with Löwdin's projections of the states", "program": "our DFT code", "known_error": "In our tests on eleven compounds of Cr to Ni, VASP's U, which acts on other orbitals than our DFT code's, gave the d states 1 to 9 points more of the valence edge, in one made the lowest empty state another band's, and moved the d states' centre up by up to 0.4 eV and the anion's p down by up to 0.6 in the five where those were compared, while another choice of orbitals often changes a share by 10 to 60% of itself."}, "notes": ["Our DFT code projects the states on free atoms' orbitals, made orthogonal by Löwdin's method, and our own script averages over energy, so counts and shares are approximate.", "A shell's centre is the mean energy of the middle 80% of its filled states, over all its element's atoms, and its marks are the means around their 10% and 90% points. Its count includes its share of the bonds, so a formally empty shell has one too.", "What a shell has below the lowest energy that is counted, as in the 2s bands of N, O and F, is left out, so its count can be short.", "Energies are from the Fermi level, and states are counted down to −12 eV, or −17 for Tl 6s and Sn 5s. A shell may have gaps between its marks, so its centre is a mean and needn't be a level. Weight in a distant band can pull a mark far out, and the centre too.", "The U lowers the filled states of the shell that it acts on and raises the empty ones, so these figures depend on its size.", "Densities of states are of both spins, and are converged to about 5%, except beside narrow peaks and in dips. Those at the Fermi level are averaged over about 0.1 eV, so beside a steep edge they take in its tail.", "The rest of the states lies in shells that aren't named, such as most elements' outer s, or in no orbital, as between the atoms. Most metals' empty p shells aren't projected on, so their neighbours' counts and shares take in part of that weight.", "These states are calculated without spin–orbit coupling, which would split Sn 5p and Tl 6p.", "The remaining notes are on the crystal's structure and ground state.", "r²SCAN+U can choose the wrong magnetic order, or give one to a crystal that really has none.", "With a U, an order of the d orbitals can distort a crystal far more than it really does."], "caution": "The crystal's structure or ground state is in some doubt; see the notes after the results.", "structure": {"cell": {"a": 5.293, "b": 7.699, "c": 10.27, "alpha": 74.65, "beta": 87.09, "gamma": 71.77}, "sites": [["Tl", "2i", 0.1363, 0.39, 0.8417], ["Cu", "2i", 0.1235, 0.2904, 0.509], ["Cu", "2i", 0.3897, 0.7192, 0.9797], ["Sn", "2i", 0.2389, 0.9976, 0.2554], ["F", "2i", 0.0219, 0.7736, 0.8573], ["F", "2i", 0.051, 0.0624, 0.6292], ["F", "2i", 0.0888, 0.5398, 0.3846], ["F", "2i", 0.1826, 0.8537, 0.1309], ["F", "2i", 0.2857, 0.1551, 0.3717], ["F", "2i", 0.3333, 0.4833, 0.0938], ["F", "2i", 0.4709, 0.9464, 0.8636], ["F", "2i", 0.4933, 0.2242, 0.6333]], "relaxed_in": "r²SCAN+U (U = 3 eV on Cu)", "starting_structure": "a calculated one from the Alexandria database"}, "values": {"filled_shells": {"Tl 6s": {"electrons_per_atom": 1.9, "centre_eV": -4.35, "lower_mark_eV": -7.2, "upper_mark_eV": -1.9}, "Tl 6p": {"electrons_per_atom": 0.4, "centre_eV": -5.28, "lower_mark_eV": -6.9, "upper_mark_eV": -2.6}, "Cu 3d": {"electrons_per_atom": 9.5, "centre_eV": -3.13, "lower_mark_eV": -5.9, "upper_mark_eV": -1.7}, "Sn 5s": {"electrons_per_atom": 0.5, "centre_eV": -9.92, "lower_mark_eV": -10.0, "upper_mark_eV": -7.3}, "Sn 5p": {"electrons_per_atom": 0.7, "centre_eV": -7.49, "lower_mark_eV": -8.1, "upper_mark_eV": -5.5}, "F 2p": {"electrons_per_atom": 5.6, "centre_eV": -5.86, "lower_mark_eV": -7.8, "upper_mark_eV": -4.1}}, "states_at_the_fermi_level_per_eV_per_atom": 0.37, "mean_states_per_eV_per_atom_in_ranges_from_the_fermi_level": {"−1.5 to 0 eV": 0.058, "−0.3 to 0 eV": 0.29, "0 to 0.3 eV": 0.25, "0 to 1.5 eV": 0.054}, "shares_at_the_fermi_level_percent": {"Cu 3d": 80, "F 2p": 15, "Sn 5s": 1, "Tl 6p": 1, "the rest": 3}, "states_at_the_fermi_level_per_eV_per_atom_of_its_element": {"Tl 6s": 0.015, "Tl 6p": 0.033, "Cu 3d": 1.79, "Sn 5s": 0.039, "Sn 5p": 0.01, "F 2p": 0.081}}, "ground_state": {"method": "r²SCAN+U", "program": "our DFT code", "energy_above_hull_meV_per_atom": 79, "magnetic_order": "ferromagnetic", "kind_of_order_is_decided_in_this_method": false}, "notes_on_the_results": {"notes": ["Within 1.5 eV of the Fermi level the density of states, per eV and atom and averaged over about 0.1 eV, is highest (0.37) at the Fermi level. It stays above half of that from −0.28 to +0.28 eV. Unaveraged, it is under 0.002, as in a gap or a very light band, from about −1.48 to −0.28 eV.", "The remaining notes are on the crystal's structure and ground state.", "The crystal's relaxation began in space group P-1 with 12 atoms in the primitive cell, and didn't keep that symmetry.", "The lowest calculated mixture of competing phases rests on the fitted energy of Cu, with which that metal's compounds are usually off by 0.1 eV for each of its atoms, and seldom by over 0.3. Alloys and other metal-rich compounds of Cu are left out in r²SCAN+U, and one of them might lower the mixture.", "The magnetic order is undecided, since an order that lay near or below parallel spins in rougher runs has no final run on this structure.", "The electrons with a U may settle in several states, and this is the lowest that a search found in this cell.", "The ground state's Fermi level lies about 0.3 eV above a gap of about 1.3 eV, with 2 electrons between them for every 24 atoms, and about 0.3 eV below a gap of about 1.2 eV, with 2 holes between them for every 24 atoms.", "The crystal comes out as a metal with its U, which suits insulators: a U favours moments, and an order of charges or orbitals that would open a gap can be missed."]}, "run_times": {"this_property": ["Our DFT code, r²SCAN+U single point with density of states (48 atoms, 80 k-points, 490-point k-mesh for the density of states, spin-polarised): 37 min on 16 vCPUs (Intel Xeon)."]}}